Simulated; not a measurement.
{"formula": "TiTaPt2", "space_group": "Cmmm", "property": "Bader charges", "method": {"name": "r²SCAN, with Bader's analysis of the density", "program": "our DFT code", "known_error": "In our tests on over 100 crystals, our DFT code's and VASP's mean charges of an element differed by 0.01 e in the median, and by about 0.3 e at most, in perchlorates, where our DFT code's match a calculation with all the electrons."}, "notes": ["A Bader charge is not an oxidation state: in a salt it's usually smaller, and in an alloy it also counts how the atoms share the space.", "Our own script averages the atoms' charges, and gives any maximum of the density on a bond between two like atoms of a non-metal or metalloid to those atoms.", "Electrons between the atoms, as in an electride, count as an atom's unless the density has a maximum there.", "The values leave out spin–orbit coupling.", "The remaining notes are on the crystal's structure and ground state.", "r²SCAN can give a metal moments that are too large, or that the real one lacks, and can choose the wrong order."], "values": {"mean_charges_e": {"Ti": 1.37, "Ta": 1.18, "Pt": -1.28}, "mean_basin_volumes_Å3": {"Ti": 9.9, "Ta": 13.6, "Pt": 19.8}}, "structure": {"cell": {"a": 5.607, "b": 8.02, "c": 2.804}, "sites": [["Ti", "2a", 0, 0, 0], ["Ta", "2b", 0.5, 0, 0], ["Pt", "4f", 0.25, 0.25, 0.5]], "relaxed_in": "r²SCAN", "starting_structure": "a calculated one from the Alexandria database"}, "ground_state": {"method": "r²SCAN", "program": "our DFT code", "energy_above_hull_meV_per_atom": 19, "magnetic_order": "antiferromagnetic"}, "run_times": {"this_property": ["Our DFT code, r²SCAN single point with Bader charges (8 atoms, 704 k-points, spin-polarised): 38 s on 16 vCPUs (AMD EPYC)."]}}